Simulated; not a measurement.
{"formula": "RuSi", "space_group": "P2_13", "property": "a dopant's or impurity's charge states, levels and formation energy", "of": {"defect": "B on Si's site"}, "series": ["Guests on Si's site in RuSi (P2_13)", "B on Si's site in different crystals"], "results": {"r²SCAN": {"method": {"name": "r²SCAN supercell at one k-point, searched from several starting structures in PBEsol, corrected for its size, and set against HSE06's band edges, with the energies of the states that are stable or nearly so from a larger supercell of 160 atoms at four k-points", "program": "VASP 6.6.1 for the supercells and the alignment of the band edges, and our DFT code for the host's permittivities, gap in HSE06 and competing phases, with our own scripts for the search, the relaxations and the size correction", "known_error": "As it's run here, 23 levels of single acceptors were 0.20 eV from measured ones on average, or 48% of their mean depth, and mostly too deep. It gave no value for 1 more, which may be the harder ones. For impurities of all sorts it missed our pass mark in Ge, since it lacked over a fifth of the levels and it often mistook the change from one guest to another: 29 levels were 24% of the gap off on average, and mostly too high. The tests of the method as it's run here weren't blind: the calculation, and our rules for which values count, were refined after results on those cases had been seen, though nothing was fitted to them. With earlier builds and no larger supercell, a blind test missed our pass mark on 15 acceptors, whose depths were 0.20 eV from measured ones on average (75% of the mean depth), and mostly too large. Formation energies were checked only for 8 interstitial 3d metals in Si, and were 0.43 eV (16%) from measured ones on average, and mostly too low.", "formation_energies": "They are VASP's, all raised by 0.04 eV, which is our DFT code's difference from it on single points at a charge of −1, each with its own elements. That is because VASP's PAW files here are lighter."}, "values": {"host_band_gap_in_HSE06_eV": 0.74, "stable_charges": [0, -1], "transition_levels": [{"charges": "0/-1", "rests_on": "a hydrogen-like model with r²SCAN's band mass", "above_valence_band_eV": 0.01, "below_conduction_band_eV": 0.73, "kind": "shallow acceptor"}], "formation_energy_with_fermi_level_at_valence_band_top_eV": {"0": 1.55, "-1": 1.56}, "formation_energy_with_fermi_level_in_mid_gap_eV": 1.19, "growth_for_these_energies": {"favours_the_defect": "most", "chemical_potentials_from_elements_at_0_K_eV": {"B": -0.37, "Si": -0.98}, "in_equilibrium_with": ["solid RuB (structure by analogy)"]}}, "bader_charges": {"method": "Bader's partition of r²SCAN's density in our DFT code, on VASP's structures and spins, in units of e. They are usually much smaller than formal charges.", "by_the_cell's_charge": {"−1": {"guest": -0.04, "atom_that_it_replaces": 0.77, "nearest_neighbours": [{"element": "Ru", "count": 4, "mean_charge": -0.64, "in_the_perfect_crystal": -0.77}]}}}, "second_code": {"method": "Our DFT code repeated the stable states in r²SCAN as single points on VASP's structures and spins, with its own PAW files and its own energies of the elements. It then searched each for a lower electronic state, with the spin free and the atoms held. The structures, the band edges, any change in a larger supercell and any hydrogen-like estimate are taken from the first calculation, so those aren't checked.", "formation_energy_from_the_elements_in_mid_gap": {"VASP_eV": 1.76, "dft_eV": 1.8, "difference_as_percent": 2.2}, "search_by_charge": {"−1": "It found no state more than 0.05 eV lower."}}}, "HSE06": {"method": {"name": "HSE06 supercell at one k-point, with the atoms relaxed from where r²SCAN left them after a search in PBEsol, and corrected for its size, with r²SCAN's changes of energy in a larger supercell of 160 atoms at four k-points", "program": "Our DFT code, after the semilocal runs in VASP 6.6.1, with our own scripts for the search, the relaxations and the size correction", "known_error": "As it's run here, 22 levels of single acceptors were 0.12 eV from measured ones on average, or 29% of their mean depth. It gave no value for 2 more, which may be the harder ones. For impurities of all sorts it missed our pass mark in Ge, since it lacked over a fifth of the levels and it often mistook the change from one guest to another: 30 levels were 24% of the gap off on average, and mostly too high. The tests of the method as it's run here weren't blind: the calculation, and our rules for which values count, were refined after results on those cases had been seen, though nothing was fitted to them."}, "values": {"host_band_gap_eV": 0.74, "stable_charges": [0, -1], "transition_levels": [{"charges": "0/-1", "rests_on": "a hydrogen-like model with r²SCAN's band mass", "above_valence_band_eV": 0.0, "below_conduction_band_eV": 0.74, "kind": "shallow acceptor"}]}}, "DD-RSH-CAM": {"method": {"name": "DD-RSH-CAM supercell at one k-point, with the atoms relaxed from where r²SCAN left them after a search in PBEsol, and corrected for its size, with r²SCAN's changes of energy in a larger supercell of 160 atoms at four k-points", "program": "Our DFT code, after the semilocal runs in VASP 6.6.1, with our own scripts for the search, the relaxations and the size correction", "known_error": "As it's run here, 20 levels of single acceptors were 0.53 eV from measured ones on average, or 122% of their mean depth, and mostly too deep. We count that as a miss. It gave no value for 4 more, which may be the harder ones. For impurities of all sorts it missed our pass mark in Ge, since it lacked over a fifth of the levels and it often mistook the change from one guest to another: 30 levels were 23% of the gap off on average, and mostly too high. The tests of the method as it's run here weren't blind: the calculation, and our rules for which values count, were refined after results on those cases had been seen, though nothing was fitted to them."}, "values": {"host_band_gap_eV": 0.47, "stable_charges": [0, -1], "transition_levels": [{"charges": "0/-1", "rests_on": "a hydrogen-like model with r²SCAN's band mass", "above_valence_band_eV": 0.0, "below_conduction_band_eV": 0.47, "kind": "shallow acceptor"}]}}}, "agreement": "The functionals r²SCAN, HSE06 and DD-RSH-CAM agree that this defect can turn negative (an acceptor level), and that it is stable at a charge of 0 and −1. A level counts here however deep it is, and needn't dope the crystal. The one level that can be compared is (0/−1): r²SCAN, HSE06 and DD-RSH-CAM make it shallow by the same hydrogen-like model, and differ by 1% of the gap. These results aren't independent: the hybrids start from r²SCAN's structures and spins, or from each other's, and try no other charge, and r²SCAN takes HSE06's band edges.", "formation_energy_from_the_elements_in_mid_gap": {"about": "The guest comes from its element at 0 K, and any atom that it replaces returns to its own, so no compound limits their chemical potentials. The Fermi level is in the middle of HSE06's gap, and each method has its own lowest charge there. The elements have r²SCAN's structures and magnetic orders in each method, but for weak moments and moves worth under 0.05 eV, and any change that r²SCAN found in a larger supercell is added in each. Unless it's noted otherwise, the r²SCAN and rev-vdW-DF2 values are VASP's, shifted by our DFT code's difference from it on single points in r²SCAN. The HSE06 value comes from the same code and supercells as its levels, with no dispersion forces. The rev-vdW-DF2 value comes from single points in VASP on r²SCAN's structures and spins, at each charge within 0.5 eV of the lowest in r²SCAN. HSE06's and rev-vdW-DF2's formation energies haven't been checked against measurements.", "r²SCAN": {"program": "VASP, shifted towards our DFT code", "charge": -1, "energy_eV": 1.8}, "HSE06": {"program": "our DFT code", "charge": -1, "energy_eV": 1.93, "by_charge_with_fermi_level_at_valence_band_top_eV": {"−1": 2.3}}, "rev-vdW-DF2": {"program": "VASP, shifted towards our DFT code", "charge": -1, "energy_eV": 1.61}, "agreement": {"on_the_sign": "they agree", "spread_eV": 0.32, "spread_as_percent_of_the_mean_size": 18}}, "explaining_quantities": {"about": "These are for the first supercell, and the charges that came out stable, except those whose energy is only an estimate. Each functional relaxes from the last one's structure, and stops once it's predicted to gain under 8 meV more (16 in r²SCAN, after its first step), so distances may be a few hundredths of an Å off its own minimum, or still the last one's. One k-point can split bonds that should be equal, by as much as 6% for a soft centre in a narrow gap, and so a splitting of that size doesn't show a real distortion. A guest's move off its site may be false too. Orbitals are Kohn–Sham ones at the supercell's one k-point, which misses the band edges, and count from that functional's own valence-band top with no correction for the cell's charge, so they aren't transition levels. The nearest atoms needn't all be bonded.", "host_band_edges_on_r²SCAN's_structure_with_the_mean_potentials_aligned": {"r²SCAN": {"valence_band_top_eV": 0.0, "conduction_band_bottom_eV": 0.29}, "HSE06": {"valence_band_top_eV": -0.31, "conduction_band_bottom_eV": 0.43}}, "host_static_permittivity_in_r²SCAN_principal_values": [49.6, 49.6, 49.6], "r²SCAN": {"moments_and_shares": "within VASP's atomic spheres", "nearest_atoms_of_the_replaced_atom_Å": {"Ru": [2.38, 2.41, 2.41, 2.42, 2.68, 2.69, 2.69], "Si": [2.92, 2.92, 2.93, 2.93, 2.93]}, "by_charge": {"-1": {"no_atom_moved_in_this_functional": true, "nearest_atoms_Å": {"Ru": [2.23, 2.25, 2.26, 2.36, 2.75, 2.75, 2.76], "Si": [2.85, 2.88, 2.88, 2.95, 2.96]}, "guest_off_its_site_Å": 0.14, "largest_move_of_a_host_atom_Å": 0.16, "the_cell's_moment_μB": 0, "highest_filled_orbital": {"eV": -0.03, "percent_on_the_guest": 0}, "lowest_empty_orbital": {"eV": 0.32, "percent_on_the_guest": 0}}}}, "HSE06": {"moments_and_shares": "Hirshfeld's and Voronoi's, in our DFT code", "nearest_atoms_of_the_replaced_atom_Å": {"Ru": [2.37, 2.4, 2.4, 2.41, 2.7, 2.71, 2.71], "Si": [2.92, 2.92, 2.93, 2.93, 2.93]}, "by_charge": {"-1": {"nearest_atoms_Å": {"Ru": [2.24, 2.24, 2.26, 2.37, 2.77, 2.78, 2.79], "Si": [2.85, 2.87, 2.87, 2.95, 2.96]}, "guest_off_its_site_Å": 0.15, "largest_move_of_a_host_atom_Å": 0.15, "the_cell's_moment_μB": 0, "highest_filled_orbital": {"eV": -0.12, "percent_on_the_guest": 1}, "lowest_empty_orbital": {"eV": 0.77, "percent_on_the_guest": 0}}}}, "DD-RSH-CAM": {"moments_and_shares": "Hirshfeld's and Voronoi's, in our DFT code", "nearest_atoms_of_the_replaced_atom_Å": {"Ru": [2.38, 2.41, 2.41, 2.41, 2.69, 2.7, 2.7], "Si": [2.92, 2.92, 2.93, 2.93, 2.93]}, "by_charge": {"-1": {"nearest_atoms_Å": {"Ru": [2.24, 2.24, 2.26, 2.37, 2.77, 2.77, 2.78], "Si": [2.85, 2.87, 2.87, 2.95, 2.96]}, "guest_off_its_site_Å": 0.15, "largest_move_of_a_host_atom_Å": 0.15, "the_cell's_moment_μB": 0, "highest_filled_orbital": {"eV": -0.07, "percent_on_the_guest": 1}, "lowest_empty_orbital": {"eV": 0.48, "percent_on_the_guest": 0}}}}}, "structure": {"host": {"relaxed_in": "r²SCAN", "relaxed_by": "our DFT code", "cell": {"a": 4.705}, "sites": [["Ru", "4a", 0.1206, 0.1206, 0.1206], ["Si", "4a", 0.4124, 0.4124, 0.4124]], "starting_structure": "a calculated one from the Materials Project"}, "defect_in_r²SCAN": {"supercell_vectors_Å": [[0.0, -4.705, -9.41], [-9.41, 0.0, 4.705], [-4.705, 9.41, 0.0]], "the_16_nearest_atoms_from_the_guest_by_charge_Å": {"-1": [["Ru", 2.05, 0.85, -0.21], ["Ru", -0.22, 2.05, 0.88], ["Ru", 0.87, -0.24, 2.07], ["Ru", -1.36, -1.37, -1.36], ["Ru", 0.92, -0.23, -2.58], ["Ru", -2.59, 0.9, -0.21], ["Ru", -0.22, -2.59, 0.94], ["Si", 0.73, 2.24, -1.6], ["Si", -1.61, 0.72, 2.27], ["Si", 2.25, -1.62, 0.75], ["Si", -1.57, 0.76, -2.38], ["Si", 0.76, -2.4, -1.56], ["Si", -2.39, -1.59, 0.77], ["Ru", -1.46, 3.24, -1.45], ["Ru", 3.25, -1.46, -1.44], ["Ru", -1.45, -1.47, 3.27]]}}}, "notes": {"on all the methods": ["Charges from +1 to −1 were calculated, in a supercell of 72 atoms whose images lie 10.5 Å apart. There, at one mean-value k-point, away from Γ, VASP relaxed 14 defect structures with PBEsol, and then, with r²SCAN, the best at each charge that the defect held. A relaxation stops, often at its first step in the second functional, once it is predicted to gain under 4 meV more in the first or 8 meV in the second (16 after its first step), and that gain is counted. One that runs out of steps may have up to 50 meV left. The size correction (after Kumagai and Oba) uses a static permittivity of 50. Across a direct gap of only 0.43 eV that permittivity may be too large, and so the correction too small. Of the structures in PBEsol, 4 began from random distortions, at a charge of −1. Where PBEsol left other forms near the best there, the lowest few were relaxed in r²SCAN too. That stage found no clearly lower state that is counted.", "Only the nearest neighbours are listed, so longer bonds may be left out.", "Every value leaves out spin–orbit coupling, which in r²SCAN narrows the host's gap by 0.07 eV (25%).", "The host was relaxed with its symmetry kept. On a coarser k-mesh that both codes took, VASP's gap with the supercell's PAW files differs from our DFT code's in HSE06 by −0.002 eV (−0.3%), and in DD-RSH-CAM by −0.002 eV (−0.4%).", "DD-RSH-CAM's share of exact exchange comes from the electronic permittivity in r²SCAN, and wasn't made self-consistent. Fitted to the screening in the random-phase approximation on r²SCAN's bands, its inverse range is 1.54 Å⁻¹.", "The search can still miss a lower structure. In 91 settled defects of a random sample, twelve further random starting structures at each charge that they held lowered the least energy at some Fermi level by over 0.1 eV in 11, in r²SCAN's first supercell. The median of those falls was 0.4 eV (17% of the gap), and the largest 1.9 eV. Counting unstable charges too, 27 of 424 states fell by over 0.1 eV. This record's values include no such further random structures.", "To scale any error here, 0.1 eV is 13% of this crystal's gap in HSE06. The tests and other runs of ours that the methods' notes cite mostly used earlier builds of the programs."], "on r²SCAN": ["Aligned by the mean electrostatic potential, HSE06's valence-band top lies 0.31 eV below r²SCAN's, and its conduction-band bottom 0.14 eV above r²SCAN's, whose gap is 0.29 eV with the supercell's settings. Unless it is said below, a deep level stays put while those edges move, so its depth changes by that edge's shift.", "With r²SCAN, VASP also relaxed the states that are stable or nearly so in a larger supercell, of 160 atoms whose images lie 14.1 Å apart, and corrected them likewise. That changed their energies by 0.00 eV at −1. In that cell they and the perfect crystal were last relaxed with four k-points in place of one, which by itself changed their energies by up to 0.01 eV. The results include those changes, while the structures are the first cell's. Any other charge takes the change of the nearest one that was repeated. Counting from the valence-band top, the first cell alone gave (0/−1) shallow, under 0.01 eV from the valence-band top by a hydrogen-like model.", "The level (0/−1) is shallow: no deeper state of its hole was found by a search that began in PBEsol, and a hydrogen-like model with a calculated band mass of 1.8 free-electron masses binds it by under 0.01 eV.", "At a charge of −1, it has 7 Ru at 2.23 to 2.76 Å, where Si had 7 Ru at 2.38 to 2.70 Å.", "The chemical potentials rest on energies at 0 K in r²SCAN, by our DFT code, of the elements, the host and any competing phases, each relaxed within its symmetry and searched for lower magnetic states in small cells. Those phases were picked from lists of known and predicted crystals by earlier calculations and learned potentials' estimates, so one may have been missed. Unmeasured cells that seem to be only the host with a little of the guest weren't counted.", "The formation energy depends only on the difference between the two chemical potentials, and other pairs may give the same.", "The potentials depend on a compound of which our lists have no measured structure. If it isn't really so stable, the defect would usually cost less."], "on HSE06": ["Our DFT code then relaxed the perfect cell and two of the defect's structures in HSE06, on the same lattice. The perfect cell's atoms moved by up to 0.02 Å, which gained 0.09 eV, and the defect's structures were given the same moves beforehand. The valence-band top and the gap of 0.74 eV are HSE06's by our DFT code for the crystal's own cell, whose atoms were relaxed likewise, but on a k-mesh and with its symmetry kept. That hardly changed the gap.", "At each structure's end our DFT code searched for a lower electronic state, with the net spin free. The atoms were held in that search, so it can miss a state that is lower only once they have moved. For the states that count it found none more than 0.03 eV lower.", "With r²SCAN, VASP also relaxed the states that are stable or nearly so in a larger supercell, of 160 atoms whose images lie 14.1 Å apart, and corrected them likewise. That changed their energies by 0.00 eV at −1. In that cell they and the perfect crystal were last relaxed with four k-points in place of one, which by itself changed their energies by up to 0.01 eV. HSE06 wasn't run in that cell, and its energies at those charges are given the same changes. Any other charge takes the change of the nearest one that was repeated.", "As the Fermi level rises through the gap, the defect's charge goes from 0 to −1. (0/−1) is shallow: no deeper state of its hole was found, and a hydrogen-like model with a calculated band mass of 1.8 free-electron masses binds it by under 0.01 eV. No positive state was found to be stable in the gap.", "Counting from the valence-band top, the study from r²SCAN's energies, in the same gap, has (0/−1) shallow, under 0.01 eV from the valence-band top by a hydrogen-like model.", "At a charge of −1, it has 7 Ru at 2.24 to 2.79 Å, where Si had 7 Ru at 2.36 to 2.72 Å.", "In HSE06 some of the charge is in a band at a charge of 0, so that state is left out.", "The defect's own relaxation in HSE06 gained 0.01 eV at −1.", "These further numbers aren't settled. A state at a charge of 0 isn't counted, since some of the charge is in a band. If it is counted, then by HSE06's own states, at 0 and −1, (0/−1) lies 0.05 eV above the valence-band top. The energy of so spread a hole depends on the cell. At its one k-point, the perfect crystal's highest filled level lies 0.16 eV below the valence-band top, and the hole gains up to 0.14 eV by exchange with itself.", "A shallow level's depth isn't the hybrid's own, since the model takes the mass and permittivity that the study in r²SCAN used."], "on DD-RSH-CAM": ["Our DFT code then relaxed the perfect cell and two of the defect's structures in DD-RSH-CAM, on the same lattice. The perfect cell's atoms moved by up to 0.01 Å, which gained 0.03 eV, and the defect's structures were given the same moves beforehand. The valence-band top and the gap of 0.47 eV are DD-RSH-CAM's by our DFT code for the crystal's own cell, whose atoms were relaxed likewise, but on a k-mesh and with its symmetry kept. That hardly changed the gap. DD-RSH-CAM's share of exact exchange falls from 100% at short range to 3% at long range, which is the inverse of the crystal's electronic permittivity, and is half way between at 0.3 Å. Where a band edge is made of d levels whose shell isn't full, DD-RSH-CAM's gap can be far too wide: by 1 to 3 eV in the monoxides from MnO to NiO (Liu et al., 2020, J. Phys.: Condens. Matter 32, 015502). In our tests it is 0.7 eV too wide in TiO₂, whose shell is empty, and in LiCoO₂, whose cobalt has no moment, it is 6.5 eV where HSE06 gives 4.2.", "At each structure's end our DFT code searched for a lower electronic state, with the net spin free. The atoms were held in that search, so it can miss a state that is lower only once they have moved. For the states that count it found none more than 0.03 eV lower.", "With r²SCAN, VASP also relaxed the states that are stable or nearly so in a larger supercell, of 160 atoms whose images lie 14.1 Å apart, and corrected them likewise. That changed their energies by 0.00 eV at −1. In that cell they and the perfect crystal were last relaxed with four k-points in place of one, which by itself changed their energies by up to 0.01 eV. DD-RSH-CAM wasn't run in that cell, and its energies at those charges are given the same changes. Any other charge takes the change of the nearest one that was repeated.", "As the Fermi level rises through the gap, the defect's charge goes from 0 to −1. (0/−1) is shallow: no deeper state of its hole was found, and a hydrogen-like model with a calculated band mass of 1.8 free-electron masses binds it by under 0.01 eV. No positive state was found to be stable in the gap.", "Counting from the valence-band top, the study from r²SCAN's energies, in HSE06's gap of 0.7 eV, has (0/−1) shallow, under 0.01 eV from the valence-band top by a hydrogen-like model.", "At a charge of −1, it has 7 Ru at 2.24 to 2.78 Å, where Si had 7 Ru at 2.37 to 2.71 Å.", "In DD-RSH-CAM some of the charge is in a band at a charge of 0, so that state is left out.", "The defect's own relaxation in DD-RSH-CAM gained 0.01 eV at −1.", "These further numbers aren't settled. A state at a charge of 0 isn't counted, since some of the charge is in a band. If it is counted, then by DD-RSH-CAM's own states, at 0 and −1, (0/−1) lies 0.04 eV above the valence-band top. The energy of so spread a hole depends on the cell. At its one k-point, the perfect crystal's highest filled level lies 0.10 eV below the valence-band top, and the hole gains up to 0.06 eV by exchange with itself.", "A shallow level's depth isn't the hybrid's own, since the model takes the mass and permittivity that the study in r²SCAN used."]}, "run_times": ["HSE06 single point, with a search for lower states, in our DFT code (72 atoms): 513 s on 8 vCPUs (Intel Xeon).", "HSE06 relaxation, with a search for lower states, in our DFT code, 3 runs (72 atoms): 204 to 1,273 s each on 8 vCPUs (Intel Xeon).", "HSE06 band edges of the host in our DFT code (8 atoms): 9 s on 16 vCPUs (AMD EPYC).", "HSE06 relaxation of the host's own cell in our DFT code (8 atoms): 15 s on 8 vCPUs (AMD EPYC).", "HSE06 band edges of the host in our DFT code (8 atoms): 16 s on 8 vCPUs (Intel Xeon).", "DD-RSH-CAM single point, with a search for lower states, in our DFT code (72 atoms): 445 s on 8 vCPUs (AMD EPYC).", "DD-RSH-CAM relaxation, with a search for lower states, in our DFT code, 3 runs (72 atoms): 236 to 626 s each on 8 vCPUs (AMD EPYC, Intel Xeon).", "DD-RSH-CAM band edges of the host in our DFT code (8 atoms): 11 s on 16 vCPUs (AMD EPYC).", "DD-RSH-CAM relaxation of the host's own cell in our DFT code (8 atoms): 20 s on 8 vCPUs (AMD EPYC).", "DD-RSH-CAM band edges of the host in our DFT code (8 atoms): 23 s on 8 vCPUs (AMD EPYC).", "HSE06 single point of a reference in our DFT code, 2 runs (2 to 12 atoms): 9 to 17 s each on 8 vCPUs (AMD EPYC).", "r²SCAN single point, with a search for lower states, in our DFT code, 2 runs (72 atoms): 84 to 92 s each on 8 vCPUs (AMD EPYC).", "r²SCAN single point of a reference in our DFT code, 2 runs (2 to 12 atoms): 3 to 4 s each on 8 vCPUs (AMD EPYC)."]}